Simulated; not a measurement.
{"formula": "La0.25Sc0.75VO4", "space_group": "I4_1/amd", "property": "random alloy", "of": {"alloy": "La1-xScxVO4", "x": 0.75}, "method": {"name": "r²SCAN on a special quasirandom cell of 96 atoms, at 0 K and without the entropy of mixing; the gap is HSE06's without spin–orbit coupling, self-consistent on one k-point, plus what a dense mesh adds in the end members, and with degenerate band edges averaged", "program": "The DFT code, and icet 4.0 for the arrangement"}, "notes": ["In our tests two codes' mixing energies differed by up to 1.3 meV per atom, which here would be 0.04 eV in the interaction parameter.", "The cell holds only 4 La atoms, so it is a rough stand-in for a random alloy, above all for the bowing.", "The distances are means over each shared site's 8 nearest atoms.", "Our list of phases has no other structure of this formula, so none was compared."], "values": {"band_gap_eV": 4.17, "band_gap_with_spin_orbit_eV": 4.17, "gap_type": "direct", "valence_top_at": "Γ", "conduction_bottom_at": "Γ", "bowing_at_this_x_eV": 0.57, "end_members_gaps_in_this_structure_eV": {"LaVO4": 4.58, "ScVO4": 4.16}, "mixing_energy_meV_per_atom": 22.4, "interaction_parameter_eV_per_shared_site": 0.716, "formation_energy_eV_per_atom": -3.153, "density_g_per_cm3": 4.04, "volume_Å3_per_atom": 12.57, "volume_above_vegards_law_percent": 0.3, "mean_nearest_neighbour_distances_Å": {"La–O": 2.47, "Sc–O": 2.27}}, "structure": {"origin_choice": 2, "cell": {"a": 6.957, "c": 6.235}, "sites": [[{"La": 0.25, "Sc": 0.75}, "4a", 0, 0.75, 0.125], ["V", "4b", 0, 0.25, 0.375], ["O", "16h", 0, 0.0613, 0.2011]], "relaxed_in": "r²SCAN", "starting_structure": "one between the relaxed LaVO4 and ScVO4, both begun in the structure of LaVO4, which is a calculated one from the Materials Project"}, "ground_state": {"method": "r²SCAN", "program": "dft", "energy_above_hull_meV_per_atom": 22}, "notes_on_the_results": {"notes": ["The structure is the supercell's average, in LaVO4's symmetry, and the atoms lie up to 0.29 Å from its sites. A learned potential took the relaxation's first steps, and DFT finished it.", "The formation energy is relative to double hcp La, hcp Sc (ferromagnetic in r²SCAN, unlike the real metal; the moments lower it by about 40 meV per atom), bcc V and O₂ molecules.", "The LaVO₄ on the hull lies 10 meV per atom below a measured form, which is in space group P2_1/c (COD 2300278)."], "on_the_method": {"known_error": "In our tests on 35 oxides of early transition metals to which it gave over 4 eV, HSE06's gap was always wider than the measured one, mostly an edge of absorption, by 1.0 eV on average."}}, "run_times": {"this_property": ["r²SCAN single point, 6 runs (12 atoms): from 4 s (6×6×6 k-mesh) to 8 s (4×4×4 k-mesh) on 4 vCPUs (AMD EPYC), summing to 38 s.", "r²SCAN relaxation, 2 runs (12 atoms, 6 steps): 5 s (45 k-points) and 10 s (4×4×4 k-mesh) on 4 vCPUs (AMD EPYC).", "r²SCAN relaxation (96 atoms, 2×2×2 k-mesh, 5 steps): 76 s on 16 vCPUs (AMD EPYC).", "r²SCAN single point with band energies, 6 runs (12 atoms): from 5 s (45 k-points, bands at 22 k-points) to 9 s (4×4×4 k-mesh, bands at 50 k-points) on 4 vCPUs (AMD EPYC), summing to 38 s.", "r²SCAN single point with band energies (96 atoms, 1 k-point, bands at 2 k-points): 16 s on 16 vCPUs (AMD EPYC).", "The learned potential PET-OMat, first guess at the structure, which DFT may not use (12 atoms): 11 s on 4 vCPUs (AMD EPYC).", "The learned potential PET-MAD, relaxations of the shaken end members, with the choice of their supercell (96 atoms): 47 s on 4 vCPUs (Intel Xeon).", "HSE06 single point with band energies, 4 runs (12 atoms, bands at 2 k-points): from 11 s (3×3×3 k-mesh) to 19 s (2×2×2 k-mesh) on 16 vCPUs (AMD EPYC), summing to 63 s.", "icet and the learned potential PET-MAD, search for a special quasirandom structure, and its relaxation to start DFT from (96 atoms): 89 s on 4 vCPUs (Intel Xeon).", "r²SCAN+SOC single point with band energies, 2 runs (12 atoms, 2×2×2 k-mesh, bands at 2 k-points): 7 to 12 s each on 4 vCPUs (AMD EPYC).", "HSE06 single point with unfolded bands (96 atoms, 1 k-point, bands at 2 k-points): 12 min on 16 vCPUs (AMD EPYC).", "Together these used 4.2 vCPU-hours.", "Its runs, timed or not, include those on its pure end members."]}}